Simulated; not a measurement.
{"property": "formation energy and charge levels of a defect in a 2D semiconductor or insulator", "host": "monolayer PtSe₂ (1T)", "formula": "PtSe2", "defect": "a vacancy on a site of Se", "symbol": "v_Se", "series": ["Atoms on a site of Se, in monolayer PtSe₂, with what is put in changing", "Monolayers with a vacancy on the site of an anion, with the host changing"], "method": "Plane-wave PAW DFT in our DFT code, on a free-standing monolayer that repeats only in its plane, with no symmetry and no vibrations. r²SCAN+rVV10 made 61 rough relaxations in a cell of 36 sites at one k-point, from different sites, remade bonds, random moves and net spins, and from the lowest neutral shapes among 120 relaxations in the learned potential PET-MAD and in another. r²SCAN+rVV10 relaxed the lowest few at each charge in the main cell of 75 sites at Γ, and HSE06, which has no dispersion here, relaxed the lowest few of those, and each charge's shape at the next. r²SCAN+rVV10 also tried HSE06's lowest. rev-vdW-DF2 relaxed only r²SCAN+rVV10's lowest, or failing that HSE06's. Each of these three functionals has its own lattice, which is held. Forces were brought under 0.025 eV/Å. The charges from −2 to +2 were tried. The screened hybrid is a single point on HSE06's structure. It is r²SCAN with a share of exact exchange that follows the sheet's calculated screening, from 6% at short range to 100% at long range. Spin–orbit coupling is only in the values that name it, which are single points with any moment along the normal. Each listed charge's lowest state in the main cell was tested by our DFT code's search for lower electronic states. A charged cell is corrected to a lone defect by our own form of the dielectric-slab correction (after Komsa and others, Phys. Rev. X 4, 031044), with r²SCAN+rVV10's static polarisabilities and the far atoms' potentials. The large cell has 192 sites.", "lab_check_and_known_error": "This kind missed its lab check for levels, sites and ionisation energies, and passed it for the type of doping. The levels were measured by tunnelling in Mo and W dichalcogenides on substrates, while these sheets are free, and are themselves uncertain by 0.1 to 0.35 eV. With spin–orbit shifts added, HSE06's one-electron levels missed 21 measured depths by 0.30 eV on average (14% of the gap, against a mark of 10%), mostly by being shallower, and ordered 87% of clearly different pairs rightly. Its charge transition levels missed 12 by 0.29 eV (15%), the screened hybrid's by 0.27 (14%), and both ordered only 55% rightly. HSE06 had the measured type of doping in 24 of 26 cases, and the site, shape or spin in 10 of 14, some of them measured on thicker crystals, and two hosts' ionisation energies missed by 3% on average. Before doubtful measurements were set aside those were 25 of 29, 10 of 15 and, for three hosts, 6%. No formation energy was checked against a measurement. In r²SCAN+rVV10, and mostly in Mo and W dichalcogenides, a cell about twice as large moved formation energies and levels by 0.02 eV on average (under 1% of the mean energy or gap), though a shallow carrier's can move by 0.2. In that functional VASP repeated 49 formation energies to 0.02 eV on average (0.7% of their mean size), and 99 levels to under 0.01 eV (0.3% of the gap). In 59 cases from across this kind, a search with three times the starts found an HSE06 state that was over 0.1 eV lower (4% of a typical gap) at 10 of 195 charges, by up to 0.85 eV, though at none in a Mo or W dichalcogenide.", "definitions": "A defect counts as named while its guests stay near their sites and no other atom leaves its own by most of a bond. Other defects of the same atoms, such as swaps, weren't searched in full. Charge transition levels are thermodynamic, between the lowest shapes and spins found at each charge, and include the weakly screened energy of charging a sheet in vacuum. Of the band gaps, only the screened hybrid's and G₀W₀'s have that energy too, so a level just beyond another method's edge (a negative depth) can be inside a free sheet's gap. The screened hybrid's depths can be a few tenths of an eV too large, as its gap is mostly wider than G₀W₀'s and lacks spin–orbit coupling. A substrate or a dielectric would narrow the gap, and make donors and acceptors shallower. A carrier spreads over the cell if its mean weight on the outer half of the atoms is over 60% of that on all. A charge that is only such a carrier isn't counted, and a method that doesn't hold a charge has no value for its levels. A defect that is positive at mid-gap acts as a donor, and one that is negative as an acceptor, while a neutral one may still be a deep trap. There two charges are given where a level lies within 0.1 eV, and a neutral defect's spread carrier counts as given up. The screening length is 2π times the in-plane polarisability. One-electron levels are Kohn–Sham eigenvalues above that method's valence band, aligned by the far atoms with no charge correction. They're among the ten bands on either side of the last filled one, less those that spread over the cell. Without spin or spin–orbit coupling each holds two electrons. HSE06's solid reservoirs have r²SCAN+rVV10's cells, which are scaled to its own minimum unless they hold layers, chains or molecules. In a limit that is rich in one of the host's elements, the monolayer sets the other's, and no further compound is considered. A method in which the monolayer is unstable against its elements has no such limits. Heights count from the bent sheet, and nearest atoms are in Å from the defect's middle, with z along the normal. Moments are Hirshfeld's. A small v is a vacancy.", "notes": ["HSE06 suits metals poorly, so its formation energies that rest on metallic Pt are less sure, though the levels don't rest on that. In HSE06, r²SCAN+rVV10 and rev-vdW-DF2 that metal has a cohesion of about 4.9, 6.1 and 5.9 eV an atom.", "In HSE06 the level to the charge +2 lies well inside the valence band, and isn't listed.", "In HSE06 the level to the charge -2 lies well inside the conduction band, and isn't listed."], "host_values": {"lattice_constants_Å": {"HSE06": [3.692], "r²SCAN+rVV10": [3.684], "rev-vdW-DF2": [3.719]}, "bonds_in_HSE06_Å": {"Pt–Se": [2.5]}, "band_gap_eV": {"HSE06": 1.98, "screened hybrid": 2.47, "r²SCAN+rVV10": 1.57, "rev-vdW-DF2": 1.3, "r²SCAN+rVV10 with spin–orbit coupling": 1.4, "G₀W₀ from r²SCAN, on HSE06's structure": 2.35}, "valence_band_from_the_vacuum_eV": {"HSE06": -6.13, "screened hybrid": -6.44, "r²SCAN+rVV10": -5.95, "rev-vdW-DF2": -5.86, "r²SCAN+rVV10 with spin–orbit coupling": -5.75}, "static_screening_length_in_r²SCAN+rVV10_Å": 45.9, "formation_energy_eV_per_formula_unit": {"HSE06": -1.55, "r²SCAN+rVV10": -1.06, "rev-vdW-DF2": -0.88}}, "formation_energy_when_neutral_eV": {"caution": "Some of these results are doubtful; see the notes after them.", "from solid Se (P3_121)": {"HSE06": 2.09, "r²SCAN+rVV10": 2.07, "rev-vdW-DF2": 1.83, "r²SCAN+rVV10 in the large cell": 2.15}, "Pt-rich": {"HSE06": 1.31, "r²SCAN+rVV10": 1.53, "rev-vdW-DF2": 1.39}, "Se-rich": {"HSE06": 2.09, "r²SCAN+rVV10": 2.07, "rev-vdW-DF2": 1.83}, "notes_on_the_results": {"caution": ["The defect overlaps its images, so this value depends on the cell's size. In r²SCAN+rVV10 it moves by +0.14 eV from Γ to the zone's boundary."]}}, "charge_with_the_Fermi_level_at_mid_gap": {"HSE06": "0", "screened hybrid": "0", "r²SCAN+rVV10": "0", "rev-vdW-DF2": "0"}, "charges_stable_within_the_gap": {"HSE06": [1, 0, -1], "screened hybrid": [1, 0, -1]}, "charge_transition_levels": [{"transition": "(+1/0)", "from_the_vacuum_eV": {"HSE06": -5.81, "screened hybrid": -5.86, "r²SCAN+rVV10": -5.88, "rev-vdW-DF2": -5.88, "r²SCAN+rVV10 with spin–orbit coupling": -5.86, "r²SCAN+rVV10 in the large cell": -5.88}, "above_the_valence_band_eV": {"HSE06": 0.33, "screened hybrid": 0.58, "r²SCAN+rVV10": 0.07, "rev-vdW-DF2": -0.02, "r²SCAN+rVV10 with spin–orbit coupling": -0.1, "r²SCAN+rVV10 in the large cell": 0.07}, "below_the_conduction_band_eV": {"HSE06": 1.65, "screened hybrid": 1.89, "r²SCAN+rVV10": 1.5, "rev-vdW-DF2": 1.33, "r²SCAN+rVV10 with spin–orbit coupling": 1.5, "r²SCAN+rVV10 in the large cell": 1.51}}, {"transition": "(0/-1)", "from_the_vacuum_eV": {"HSE06": -4.59, "screened hybrid": -4.58, "r²SCAN+rVV10": -4.48, "rev-vdW-DF2": -4.46, "r²SCAN+rVV10 with spin–orbit coupling": -4.46, "r²SCAN+rVV10 in the large cell": -4.46}, "above_the_valence_band_eV": {"HSE06": 1.54, "screened hybrid": 1.86, "r²SCAN+rVV10": 1.47, "rev-vdW-DF2": 1.4, "r²SCAN+rVV10 with spin–orbit coupling": 1.29, "r²SCAN+rVV10 in the large cell": 1.49}, "below_the_conduction_band_eV": {"HSE06": 0.44, "screened hybrid": 0.61, "r²SCAN+rVV10": 0.1, "rev-vdW-DF2": -0.1, "r²SCAN+rVV10 with spin–orbit coupling": 0.11, "r²SCAN+rVV10 in the large cell": 0.08}}], "agreement_of_the_methods": "HSE06, r²SCAN+rVV10 and rev-vdW-DF2 agree on the sign of the formation energy from the elements, and span 0.26 eV, or 12% of the largest. HSE06, screened hybrid, r²SCAN+rVV10 and rev-vdW-DF2 agree on its charge at mid-gap. From the vacuum, the 4 functionals' (+1/0) levels span 0.07 eV, or 4% of HSE06's gap. From the vacuum, the 4 functionals' (0/-1) levels span 0.13 eV, or 7% of HSE06's gap.", "states": [{"charge": 1, "method": "HSE06", "net_spin_μB": 1, "structure": "A site of Se is empty, and around it Pt–Pt is 3.65 Å, against 3.69 Å in the perfect sheet.", "largest_moments_μB": ["Se 0.12", "Se 0.12", "Se 0.12", "Pt 0.10", "Pt 0.10", "Pt 0.10"], "one_electron_levels_in_the_gap_eV": {"HSE06": ["0.29: up, filled, 68% on Se, 32% on Pt", "1.39 (×2): up, empty, 56% on Se, 44% on Pt", "0.79: down, empty, 63% on Se, 37% on Pt", "1.71 (×2): down, empty, 57% on Se, 43% on Pt"], "r²SCAN+rVV10 with spin–orbit coupling": ["0.04: filled", "0.23: empty", "0.79: empty", "0.95: empty", "0.99: empty", "1.14: empty"]}, "charge_correction_eV": 0.71, "nearest_atoms": ["Pt 0.00 -2.11 -0.07", "Pt 1.83 1.05 -0.08", "Pt -1.83 1.05 -0.08", "Se 1.84 -1.06 -1.35", "Se 0.00 2.12 -1.35", "Se -1.84 -1.06 -1.35", "Se 1.82 3.14 1.27", "Se -1.82 3.14 1.27", "Se 1.81 -3.15 1.27", "Se 3.63 0.00 1.27", "Se -1.81 -3.15 1.27", "Se -3.63 0.00 1.27"]}, {"charge": 0, "method": "HSE06", "net_spin_μB": 0, "structure": "A site of Se is empty, and around it Pt–Pt is 3.59 Å, against 3.69 Å in the perfect sheet.", "one_electron_levels_in_the_gap_eV": {"HSE06": ["0.52: filled, 64% on Se, 36% on Pt", "1.67 (×2): empty, 56% on Se, 44% on Pt"], "r²SCAN+rVV10 with spin–orbit coupling": ["0.23 (×2): filled", "1.04 (×2): empty", "1.19 (×2): empty"]}, "nearest_atoms": ["Pt 0.00 -2.07 -0.10", "Pt 1.80 1.04 -0.10", "Pt -1.80 1.04 -0.10", "Se 1.83 -1.06 -1.38", "Se 0.00 2.12 -1.39", "Se -1.84 -1.06 -1.39", "Se -1.80 3.13 1.26", "Se 1.81 -3.12 1.26", "Se 1.80 3.13 1.26", "Se -3.61 -0.01 1.26", "Se 3.61 -0.01 1.26", "Se -1.81 -3.13 1.26"]}, {"charge": -1, "method": "HSE06", "net_spin_μB": 1, "structure": "A site of Se is empty, and around it Pt–Pt is 3.66 (×2) and 3.69 Å, against 3.69 Å in the perfect sheet.", "largest_moments_μB": ["Pt 0.35", "Pt 0.35", "Se 0.35", "Se 0.35", "Pt -0.29", "Se -0.29"], "one_electron_levels_in_the_gap_eV": {"HSE06": ["0.30: up, filled, 70% on Se, 30% on Pt", "0.80: up, filled, 61% on Se, 39% on Pt", "1.87: up, empty, 56% on Se, 44% on Pt", "0.55: down, filled, 64% on Se, 36% on Pt", "1.74: down, empty, 56% on Se, 44% on Pt"], "r²SCAN+rVV10 with spin–orbit coupling": ["0.25: filled", "0.43: filled", "0.81: filled", "1.18: empty", "1.24: empty"]}, "charge_correction_eV": 0.75, "nearest_atoms": ["Pt -1.83 1.06 -0.06", "Pt 1.83 1.08 -0.06", "Pt -0.02 -2.12 -0.06", "Se 1.81 -1.04 -1.31", "Se 0.00 2.11 -1.32", "Se -1.83 -1.05 -1.32", "Se -1.82 3.16 1.27", "Se 1.81 -3.16 1.25", "Se 3.64 0.02 1.25", "Se -3.64 -0.01 1.27", "Se 1.84 3.17 1.25", "Se -1.83 -3.18 1.25"], "next_states_found": [{"higher_by_eV": {"HSE06": 0.21}, "net_spin_μB": 3, "structure": "A site of Se is empty, and around it Pt–Pt is 3.71 Å, against 3.69 Å in the perfect sheet."}]}], "run_times": ["r²SCAN+rVV10 single point in our DFT code (36 atoms): 16 s on 4 vCPUs (AMD EPYC).", "r²SCAN+rVV10 rough relaxations of the search, up to eight in turn, in our DFT code, 17 runs (35 atoms): 18 to 757 s each on 4 vCPUs (AMD EPYC, Intel Xeon).", "relaxations with a learned potential, and not DFT (35 atoms): 7 s on one shared H100.", "relaxations with the learned potential PET-MAD, and not DFT (35 atoms): 35 s on 16 vCPUs (Intel Xeon).", "r²SCAN+rVV10 single point in our DFT code, 7 runs (74 to 75 atoms): 33 to 91 s each on 16 vCPUs (AMD EPYC).", "r²SCAN+rVV10 relaxation in our DFT code, 7 runs (74 atoms): 43 to 117 s each on 16 vCPUs (AMD EPYC).", "HSE06 single point in our DFT code (75 atoms): 15 s on one H200.", "HSE06 relaxation in our DFT code, 9 runs (74 atoms): 10 to 19 s each on one H200.", "HSE06 relaxation in our DFT code, 2 runs (74 atoms): 211 to 233 s each on 16 vCPUs (AMD EPYC).", "HSE06 search for a lower electronic state in our DFT code, 4 runs (74 atoms): 23 to 37 s each on one H200.", "r²SCAN+rVV10 search for a lower electronic state in our DFT code, 6 runs (74 atoms): 151 to 1,501 s each on 16 vCPUs (AMD EPYC, Intel Xeon).", "screened hybrid single point in our DFT code (75 atoms): 23 s on one H200.", "screened hybrid single point with a search for a lower electronic state in our DFT code, 5 runs (74 atoms): 37 to 86 s each on one H200.", "rev-vdW-DF2 single point in our DFT code (75 atoms): 21 s on 16 vCPUs (AMD EPYC).", "rev-vdW-DF2 relaxation with a search for a lower electronic state in our DFT code, 5 runs (74 atoms): 35 to 190 s each on 16 vCPUs (AMD EPYC, Intel Xeon).", "r²SCAN+rVV10 spin–orbit single point in our DFT code (75 atoms): 12 s on one H100.", "r²SCAN+rVV10 spin–orbit single point with a search for a lower electronic state in our DFT code, 5 runs (74 atoms): 16 to 43 s each on one H200.", "r²SCAN+rVV10 single point in our DFT code (192 atoms): 16 s on one H200.", "r²SCAN+rVV10 relaxation in our DFT code, 3 runs (191 atoms): 20 to 31 s each on one H200.", "HSE06 search for a lower electronic state in our DFT code (74 atoms): 42 s on one H100.", "r²SCAN+rVV10 relaxation in our DFT code, 2 runs (191 atoms): 18 to 32 s each on one H100.", "HSE06 search for a lower electronic state in our DFT code (74 atoms): 1,050 s on 16 vCPUs (AMD EPYC)."]}